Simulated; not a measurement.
{"formula": "CuMgF5", "space_group": "Immm", "property": "altermagnetism and spin splitting", "method": {"name": "r²SCAN", "program": "dft", "known_error": "Its classing of a given order agreed with a second analysis for all 137 antiferromagnets in our tests, so it is as sure as the calculated order and structure."}, "notes": ["The remaining notes are on the crystal's structure and ground state.", "r²SCAN can choose the wrong magnetic order, or give one to a crystal that really has none."], "caution": "The crystal's structure or ground state is in some doubt; see the notes after the results.", "structure": {"cell": {"a": 3.64, "b": 6.168, "c": 7.499}, "sites": [["Cu", "2a", 0, 0, 0], ["Mg", "2c", 0.5, 0.5, 0], ["F", "2b", 0, 0.5, 0.5], ["F", "4g", 0, 0.307, 0], ["F", "4i", 0, 0, 0.2479]], "relaxed_in": "r²SCAN", "starting_structure": "a calculated one from the Alexandria database"}, "values": {"is_altermagnet": false, "largest_spin_moment_within_a_sphere_μB": 1.18}, "ground_state": {"method": "r²SCAN", "program": "dft", "energy_above_hull_meV_per_atom": 80, "magnetic_order": "antiferromagnetic"}, "notes_on_the_results": {"notes": ["In the calculated order, spins are opposed in all of the Cu–Cu pairs at 3.64 Å and in half at 5.18 Å. The real crystal's pattern can be another.", "It isn't an altermagnet, since a translation takes one spin's atoms to the other's, which makes the two spins' bands the same at every k-point. None of the orders that were searched is one.", "The remaining notes are on the crystal's structure and ground state.", "Another structure of this formula, one from the Materials Project in space group C2/c, lies 21 meV per atom below the crystal.", "Without a U, the gap in r²SCAN of a compound with moments on an open d shell can be several times too narrow."]}}